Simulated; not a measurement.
{"formula": "TiCoAs", "space_group": "F-43m", "property": "dielectric response", "method": {"name": "r²SCAN perturbation theory, at 0 K", "program": "dft"}, "notes": ["In our tests on crystals that have gaps under 1.5 eV and no Pb or Bi, the electronic permittivity was up to 40% off.", "The indices and the reflectance, at normal incidence, hold well below the gap and above the vibrations, and the polarisability is by Clausius and Mossotti's relation.", "The listed frequencies are harmonic, at Γ and transverse, with each degenerate set given once. Stability away from Γ wasn't calculated.", "The static permittivity is for a cell that keeps its shape, so it leaves out any part from a piezoelectric strain.", "The remaining notes are on the crystal's structure and ground state.", "The gap in r²SCAN is typically 20 to 30% too narrow, by our tests."], "caution": "Some of these results are doubtful; see the notes after them.", "values": {"static_permittivity": 28.1, "electronic_permittivity": 17.7, "ionic_permittivity": 10.5, "refractive_index": 4.2, "principal_refractive_indices": [4.201, 4.201, 4.201], "birefringence": 0.0, "reflectance_below_the_gap": 0.379, "electronic_polarisability_Å3_per_formula_unit": 8.72, "static_permittivity_tensor": [[28.1, 0, 0], [0, 28.1, 0], [0, 0, 28.1]], "electronic_permittivity_tensor": [[17.7, 0, 0], [0, 17.7, 0], [0, 0, 17.7]], "born_charges_e": [{"site": "Ti", "mean": 3.36}, {"site": "Co", "mean": -5.22}, {"site": "As", "mean": 1.86}], "infrared_active_frequencies_cm-1": [255, 289], "permittivity_that_each_adds": [1.5, 8.97], "other_optical_frequencies_cm-1": [], "highest_polar_longitudinal_frequency_cm-1": 361}, "structure": {"cell": {"a": 5.566}, "sites": [["Ti", "4a", 0, 0, 0], ["Co", "4c", 0.25, 0.25, 0.25], ["As", "4b", 0.5, 0.5, 0.5]], "relaxed_in": "r²SCAN", "starting_structure": "a calculated one from the Open Quantum Materials Database"}, "ground_state": {"method": "r²SCAN", "program": "dft", "energy_above_hull_meV_per_atom": 0, "magnetic_order": "none"}, "notes_on_the_results": {"notes": ["The k-mesh may be coarse for the vibrations. It wasn't refined further, since a small error in their forces would change the static permittivity by under 4%.", "Of the 10.5 that the ions add to the mean permittivity, 8.97 comes from the vibration at 289 cm⁻¹ (kinetic energy 56% Ti and 44% Co) and 1.50 from that at 255 cm⁻¹ (59% As, 24% Co and 18% Ti). The polar vibrations' mean frequency, weighted by what each adds and taken over inverse squares, is 284 cm⁻¹.", "The lowest optical vibration's kinetic energy is 59% As, 24% Co and 18% Ti, and the highest one's 56% Ti and 44% Co."], "on_the_method": {"known_error": "In our tests against measurements, in r²SCAN, electronic permittivities over 5, in transition metals' compounds, were typically 16% too high (12 crystals), and static ones from 20 to 40 were 16% off (20, mostly measured at room temperature)."}}, "run_times": {"this_property": ["r²SCAN DFPT Γ-point phonons, permittivity and Born charges with their ground state (3 atoms, 7×7×7 k-mesh, further k-points of its own for the field's response): 21 s on 4 vCPUs (Intel Xeon)."]}}